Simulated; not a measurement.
{"formula": "LaPu4S5", "space_group": "C2/m", "property": "relaxed structure and formation energy", "method": {"name": "r²SCAN", "program": "dft", "known_error": "On compounds of Pa to Cm in our tests, with or without rVV10, it missed over 50 measured formation enthalpies by 0.07 to 0.08 eV per atom and 147 volumes by 2.2% on average."}, "notes": ["A learned potential took the relaxation's first steps, and DFT finished it. No distortion of lower symmetry was looked for, except any that an order of spins or orbitals brings, so the crystal may be unstable against one.", "The values with spin–orbit coupling rest on a further run, with no atom moved and the spins started along c. All the others leave it out. With Pa to Cm we haven't tested the coupling's effect on the formation energy against measurement, and it can differ much between functionals and between programs.", "The hull is built from a list of measured and predicted phases of these elements, in the same method. Most of those were relaxed by a learned potential and then loosely by DFT, which in a few left the potential's cell as it was.", "In our tests the cohesive energies of Th to Cm missed by up to 1 eV per atom.", "The density takes Pu's mass number as 244.", "The states at the Fermi level are averaged over about 0.1 eV.", "A label such as Pu1 counts that element's sites, in the structure's order.", "Our list of phases has no other structure of this formula, so none was compared.", "A partly filled 5f shell has several states in r²SCAN, and a calculation can end in one that is up to 0.1 eV per atom above the lowest, with another gap and another ranking of the magnetic orders. In our tests, r²SCAN's volumes for metals with moments on plutonium ran from 6% too small to 10% too large.", "The moments on plutonium are the spins alone, without the orbital moment, which opposes the spin and is usually as large or larger. The real moments on plutonium, and their order, may be quite different, and in many such metals they vanish. With five 5f electrons plutonium's real moment is about 1 μB at most, and with six it is zero, so a larger spin here doesn't mean a larger real moment.", "Plutonium has no stable isotope, so this crystal is radioactive.", "DFT can miss strong correlation in the 5f bands of plutonium, so the real states at the Fermi level may be quite different.", "r²SCAN can give a metal moments that are too large, or that the real one lacks, and can choose the wrong order."], "caution": "Some of these results are doubtful; see the notes after them.", "values": {"formation_energy_eV_per_atom": -2.225, "energy_above_hull_meV_per_atom": 8, "cohesive_energy_eV_per_atom": 5.39, "band_gap_eV": 0.0, "states_at_fermi_level_per_eV_per_atom": 0.54, "unenhanced_sommerfeld_coefficient_mJ_per_K2_per_mol_of_atoms": 1.28, "density_g_per_cm3": 9.13, "volume_Å3_per_atom": 23.21, "magnetic_order": "antiferromagnetic", "kind_of_order_is_decided_in_this_method": true, "net_moment_μB_per_formula_unit": 0.0, "formation_energy_with_spin_orbit_eV_per_atom": -2.176, "band_gap_with_spin_orbit_eV": 0.0, "states_at_fermi_level_with_spin_orbit_per_eV_per_atom": 0.84, "dimensions_of_bonding": 3, "is_polar": false, "nearest_neighbours_Å": {"Pu–S": 2.81, "La–S": 2.91}, "neighbours": {"La": "6 S (2 at 2.91 and 4 at 2.92 Å) and 2 La at 4.00 Å [LaS₆ octahedron, angles 87 to 93°]", "Pu1": "6 S (2 at 2.81, 3 at 2.84 and 1 at 2.87 Å) [PuS₆ octahedron]", "Pu2": "6 S at 2.82 to 2.86 Å [PuS₆ octahedron]", "S1": "6 Pu (4 at 2.83 and 2 at 2.84 Å)", "S2": "5 Pu (1 at 2.82, 2 at 2.84 and 2 at 2.86 Å) and 1 La at 2.91 Å", "S3": "4 Pu (2 at 2.81, 1 at 2.84 and 1 at 2.87 Å) and 2 La at 2.92 Å"}, "lowest_mixture_of_other_formulas": [{"formula": "PuS", "space_group": "R-3m", "share_of_atoms": 0.8, "formation_energy_eV_per_atom": -2.183, "structure_is_from": "the Materials Project"}, {"formula": "LaS", "space_group": "Fm-3m", "share_of_atoms": 0.2, "formation_energy_eV_per_atom": -2.435, "structure_is_from": "the Materials Project"}], "energy_above_that_mixture_meV_per_atom": 8}, "structure": {"cell": {"a": 13.447, "b": 4.005, "c": 9.93, "beta": 119.78}, "sites": [["La", "2a", 0, 0, 0], ["Pu", "4i", 0.2006, 0, 0.7959], ["Pu", "4i", 0.4026, 0, 0.6007], ["S", "2c", 0, 0, 0.5], ["S", "4i", 0.2027, 0, 0.3066], ["S", "4i", 0.3953, 0, 0.1043]], "relaxed_in": "r²SCAN", "before_relaxation": {"source": "a calculated one from the Alexandria database", "space_group": "C2/m", "cell": {"a": 13.274, "b": 4.003, "c": 9.809, "beta": 119.5}, "sites": [["La", "2a", 0, 0, 0], ["Pu", "4i", 0.2022, 0, 0.7979], ["Pu", "4i", 0.4023, 0, 0.6022], ["S", "2c", 0, 0, 0.5], ["S", "4i", 0.2044, 0, 0.3098], ["S", "4i", 0.3933, 0, 0.1047]]}}, "notes_on_the_results": {"notes": ["Through its 6 S, La shares edges with 2 La and 10 Pu, and corners with 6 Pu. Through its 6 S, Pu1 shares edges with 3 La and 9 Pu, and corners with 2 La and 4 Pu (Pu–S–Pu 176 to 180°). Through its 6 S, Pu2 shares edges with 2 La and 10 Pu, and corners with 1 La and 5 Pu (Pu–S–Pu 176 to 180°).", "The formation energy is relative to double hcp La, distorted δ-Pu (not its usual form, antiferromagnetic in r²SCAN, unlike the real metal) and orthorhombic S₈.", "Spin–orbit coupling's change in the states at the Fermi level is so large that it may come from a sharp peak in the density of states, and is then unreliable."]}, "run_times": {"relaxation_and_ground_state": ["The learned potential PET-OMat, first guess at the structure, which DFT may not use (10 atoms): 9 s on 4 vCPUs (AMD EPYC).", "r²SCAN single point (10 atoms, 48 k-points, spin-polarised): 4.8 min on 4 vCPUs (Intel Xeon).", "r²SCAN single point, 31 runs (spin-polarised): from 26 s (10 atoms, 144 k-points, light settings) to 11 min (10 atoms, 400 k-points) on 16 vCPUs, summing to 66 min.", "r²SCAN relaxation, 4 runs (spin-polarised): from 4.0 min (20 atoms, 80 k-points, 5 steps) to 7.8 min (20 atoms, 84 k-points, 5 steps) on 16 vCPUs (Intel Xeon), summing to 23 min.", "r²SCAN single point with band energies (20 atoms, 240 k-points, bands at 162 k-points, spin-polarised): 7.0 min on 16 vCPUs (Intel Xeon).", "r²SCAN single point with density of states (20 atoms, 48 k-points, 384-point k-mesh for the density of states, spin-polarised): 2.4 min on 16 vCPUs (Intel Xeon).", "r²SCAN+SOC single point with density of states (20 atoms, 48 k-points, 384-point k-mesh for the density of states): 24 min on 16 vCPUs (Intel Xeon).", "Together these used 33 vCPU-hours."]}}